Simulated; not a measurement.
{"formula": "Ag3PdBr6Cl2", "space_group": "C2/m", "property": "electric field gradients and quadrupole couplings", "method": {"name": "r²SCAN+rVV10", "program": "dft", "known_error": "In our tests on 74 crystals, 83 quadrupole couplings of various elements lay typically 10% from the measured ones, and within 25% four times in five, though small ones can be far off."}, "notes": ["The gradients are for atoms at rest. Vzz is the tensor's principal value of largest size. A coupling is the size of eQVzz/h, for the isotope's tabulated quadrupole moment Q (Stone, IAEA, INDC(NDS)-0833, 2021). A site's number counts its element's sites in the structure's order."], "caution": "Some of these results are doubtful; see the notes after them.", "values": {"sites": {"Ag1": {"Vzz_1e21_V_per_m2": -4.19, "asymmetry": 0.37}, "Ag2": {"Vzz_1e21_V_per_m2": -2.78, "asymmetry": 0.89}, "Pd": {"Vzz_1e21_V_per_m2": null}, "Br1": {"Vzz_1e21_V_per_m2": 41.2, "asymmetry": 0.11, "isotope": "79Br", "quadrupole_coupling_size_MHz": 308, "highest_NQR_line_MHz": 154}, "Br2": {"Vzz_1e21_V_per_m2": 46.2, "asymmetry": 0.84, "isotope": "79Br", "quadrupole_coupling_size_MHz": 345, "highest_NQR_line_MHz": 192}, "Cl": {"Vzz_1e21_V_per_m2": 16.1, "asymmetry": 0.27, "Vzz_axis": "at 12° to its shortest bond (to Ag)", "isotope": "35Cl", "quadrupole_coupling_size_MHz": 31.8, "highest_NQR_line_MHz": 16.1}}}, "structure": {"cell": {"a": 13.44, "b": 7.573, "c": 6.035, "beta": 96.36}, "sites": [["Ag", "2a", 0, 0, 0], ["Ag", "4f", 0.25, 0.25, 0.5], ["Pd", "2d", 0, 0.5, 0.5], ["Br", "4i", 0.3642, 0, 0.7459], ["Br", "8j", 0.087, 0.2604, 0.7354], ["Cl", "4i", 0.1668, 0, 0.2045]], "relaxed_in": "r²SCAN+rVV10", "starting_structure": "a calculated one from the Alexandria database"}, "ground_state": {"method": "r²SCAN+rVV10", "program": "dft", "energy_above_hull_meV_per_atom": 26, "magnetic_order": "none"}, "notes_on_the_results": {"notes": ["In 10²¹ V/m², Vzz comes out as +2.18 (asymmetry 0.11) at Pd. That isn't given as a value, since it's what is left of large parts that cancel, on which our codes have disagreed.", "By Löwdin's projections, Cl's p orbital along the axis of Vzz holds 1.69 electrons, and the two across it 1.93 each on average. These counts move charge from anions to cations, so they compare only between sites with like neighbours, and to about 0.03 electron. In our tests such counts followed large changes of a gradient, but not always those of about 10%.", "At Ag1, Ag2, Br1 and Br2, a coarser mesh of k-points may change the gradient by up to a quarter, or by 0.04 × 10²¹ V/m² where it is small.", "Where the asymmetry is near 1, Vzz's sign and axis say little.", "The remaining notes are on the crystal's structure and ground state.", "By the formula's charges, there are holes on its Ag or its anions, which r²SCAN+rVV10 may spread too far. So the real crystal may have moments or a gap, as most other salts with such holes do in our calculations."]}, "run_times": {"this_property": ["r²SCAN+rVV10 single point with electric field gradients, 2 runs (12 atoms): 24 s (320 k-points) and 49 s (672 k-points) on 16 vCPUs (Intel Xeon).", "r²SCAN+rVV10 single point (12 atoms, 320 k-points): 42 s on 16 vCPUs (Intel Xeon).", "Together these used 31 vCPU-minutes."]}}